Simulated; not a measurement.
{"formula": "Cu2ZnSi0.25Sn0.75S4", "space_group": "Pmn2_1", "property": "random alloy", "of": {"alloy": "Cu2ZnSi1-xSnxS4", "x": 0.75}, "method": {"name": "r²SCAN on a special quasirandom cell of 128 atoms, at 0 K and without the entropy of mixing; the gap is HSE06's without spin–orbit coupling, self-consistent on one k-point, plus what a dense mesh adds in the end members, and with degenerate band edges averaged", "program": "The DFT code, and icet 4.0 for the arrangement", "known_error": "In our tests on 80 compounds of Cu or Ag, HSE06 missed the measured gap by 0.35 eV on average, and was usually too narrow."}, "notes": ["In our tests two codes' mixing energies differed by up to 1.3 meV per atom, which here would be 0.06 eV in the interaction parameter.", "The cell holds only 4 Si atoms, so it is a rough stand-in for a random alloy, above all for the bowing.", "The distances are means over each shared site's 4 nearest atoms.", "The formation energy is relative to fcc Cu, hcp Zn, diamond Si, grey Sn and orthorhombic S₈."], "values": {"band_gap_eV": 1.47, "band_gap_with_spin_orbit_eV": 1.47, "gap_type": "direct", "valence_top_at": "Γ", "conduction_bottom_at": "Γ", "bowing_at_this_x_eV": 0.62, "end_members_gaps_in_this_structure_eV": {"Cu2ZnSiS4": 2.67, "Cu2ZnSnS4": 1.22}, "mixing_energy_meV_per_atom": 5.7, "interaction_parameter_eV_per_shared_site": 0.243, "formation_energy_eV_per_atom": -0.588, "density_g_per_cm3": 4.47, "volume_Å3_per_atom": 19.34, "volume_above_vegards_law_percent": 0.0, "mean_nearest_neighbour_distances_Å": {"Si–S": 2.17, "Sn–S": 2.43}}, "structure": {"cell": {"a": 7.534, "b": 6.566, "c": 6.256}, "sites": [["Cu", "4b", 0.2501, 0.1691, 0], ["Zn", "2a", 0, 0.3378, 0.4938], [{"Si": 0.25, "Sn": 0.75}, "2a", 0, 0.6652, 0.9939], ["S", "2a", 0, 0.3269, 0.8684], ["S", "2a", 0, 0.6733, 0.3719], ["S", "4b", 0.252, 0.8417, 0.8649]], "relaxed_in": "r²SCAN", "starting_structure": "one between the relaxed Cu2ZnSiS4 and Cu2ZnSnS4, both begun in the structure of Cu2ZnSiS4, which is a measured one from the Crystallography Open Database"}, "ground_state": {"method": "r²SCAN", "program": "dft", "energy_above_hull_meV_per_atom": 14}, "notes_on_the_results": {"notes": ["Among measured and predicted phases the hull is of Cu3SnS4 (I-42m), Cu2ZnSiS4 (Pc), ZnS (F-43m) and SnS (Pnma), and lies 8 meV per atom below the end members in this structure, from which the mixing energy is taken.", "The structure is the supercell's average, in Cu2ZnSiS4's symmetry, and the atoms lie up to 0.22 Å from its sites. A learned potential took the relaxation's first steps, and DFT finished it."]}, "run_times": {"this_property": ["r²SCAN single point, 2 runs (16 atoms): 17 s (150 k-points) and 30 s (36 k-points, spin-polarised) on 4 vCPUs (AMD EPYC).", "r²SCAN relaxation (16 atoms, 36 k-points, 4 steps): 11 s on 4 vCPUs (AMD EPYC).", "r²SCAN single point with band energies (16 atoms, 36 k-points, bands at 72 k-points): 8 s on 16 vCPUs (AMD EPYC).", "r²SCAN single point with band energies (16 atoms, 36 k-points, bands at 4 k-points): 16 s on 4 vCPUs (AMD EPYC).", "The learned potential PET-MAD, first guess at the structure, which DFT may not use (16 atoms): 13 s on 4 vCPUs (AMD EPYC).", "r²SCAN single point, 9 runs (16 atoms): from 14 s (36 k-points, light settings) to 32 s (64 k-points) on 4 vCPUs (AMD EPYC), summing to 3.6 min.", "r²SCAN relaxation, 2 runs: 22 s (16 atoms, 72 k-points, 5 steps) and 2.7 min (128 atoms, 2×2×2 k-mesh, 4 steps) on 16 vCPUs.", "r²SCAN relaxation, 2 runs (16 atoms): 17 s (36 k-points, 2 steps) and 19 s (24 k-points, 5 steps) on 4 vCPUs (AMD EPYC).", "r²SCAN single point with band energies, 2 runs: 24 s (16 atoms, 72 k-points, bands at 95 k-points) and 31 s (128 atoms, 1 k-point, bands at 1 k-point) on 16 vCPUs.", "r²SCAN single point with band energies, 3 runs (16 atoms): from 11 s (8 k-points, bands at 2 k-points) to 19 s (72 k-points, bands at 4 k-points) on 4 vCPUs (AMD EPYC), summing to 42 s.", "The learned potential PET-MAD, relaxations of the shaken end members, with the choice of their supercell (128 atoms): 70 s on 4 vCPUs (AMD EPYC).", "HSE06 single point with band energies, 4 runs (16 atoms, bands at 2 k-points): from 28 s (8 k-points) to 39 s (54 k-points) on 16 vCPUs (AMD EPYC), summing to 2.2 min.", "icet and the learned potential PET-MAD, search for a special quasirandom structure, and its relaxation to start DFT from (128 atoms): 54 s on 4 vCPUs (AMD EPYC).", "r²SCAN+SOC single point with band energies, 2 runs (16 atoms, 8 k-points, bands at 2 k-points): 30 to 37 s each on 4 vCPUs (AMD EPYC).", "HSE06 single point with unfolded bands (128 atoms, 1 k-point, bands at 1 k-point): 24 min on 32 vCPUs (AMD EPYC).", "Together these used 15 vCPU-hours.", "Its runs, timed or not, include those on its pure end members."]}}